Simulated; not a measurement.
{"formula": "Rb4RuO5", "space_group": "C2", "property": "lattice thermal conductivity", "of": {"temperature_K": 300}, "method": {"name": "harmonic phonons by finite displacements in r²SCAN", "program": "Our DFT code for the forces and phonopy 4.13 for the interpolation, with our own scripts for the force constants and sums", "known_error": "In our tests of r²SCAN, 11 of 136 crystals with a measured structure had an imaginary mode, and in 7 crystals whose lowest mode was at 20i to 73i cm⁻¹, VASP's lay within 9 cm⁻¹ of it."}, "notes": ["Wavevectors q are in the reciprocal axes of the conventional cell.", "The remaining notes are on the crystal's structure and ground state.", "r²SCAN can choose the wrong magnetic order, or give one to a crystal that really has none."], "caution": "The crystal's structure or ground state is in some doubt; see the notes after the results.", "values": {"conductivity_W_per_m_K": null}, "structure": {"cell": {"a": 11.452, "b": 5.923, "c": 7.807, "beta": 129.66}, "sites": [["Rb", "4c", 0.1187, 0, 0.8322], ["Rb", "4c", 0.1961, 0.5454, 0.6013], ["Ru", "2a", 0, 0.4959, 0], ["O", "2a", 0, 0.1933, 0], ["O", "4c", 0.0711, 0.4989, 0.8285], ["O", "4c", 0.173, 0.6367, 0.228]], "relaxed_in": "r²SCAN", "starting_structure": "a calculated one from the Alexandria database"}, "ground_state": {"method": "r²SCAN", "program": "our DFT code", "energy_above_hull_meV_per_atom": 21, "magnetic_order": "antiferromagnetic"}, "notes_on_the_results": {"notes": ["No conductivity was calculated, since the Boltzmann equation needs every phonon to be real.", "There are imaginary modes at 2 of the 6 wavevectors that were calculated. The lowest calculated mode is 32i cm⁻¹ at q = (1/2, 1/2, 0). It has 53% of its kinetic energy on Rb and 42% on O. O moves furthest. So the crystal would distort at 0 K, unless zero-point motion prevents it. Heat can make such a structure stable, which harmonic phonons can't show.", "The remaining notes are on the crystal's structure and ground state.", "The crystal's relaxation began in space group I4 with 10 atoms in the primitive cell, and didn't keep that symmetry.", "The crystal lies 21 meV per atom above another structure of this formula, one built by analogy with a form of Rb₄WO₅, in space group P-1.", "Without a U, the gap in r²SCAN of a compound with moments on an open d shell can be several times too narrow.", "The ground state leaves out spin–orbit coupling, which is strong on Ru, and can change or remove the moments, and with them the order and any gap."]}, "run_times": {"this_property": ["Our DFT code, r²SCAN single point, 143 runs (spin-polarised): from 27 s (20 atoms, 64 k-points) to 2.4 min (40 atoms, 32 k-points) on 16 vCPUs, summing to 2.8 h.", "Our DFT code, PBEsol+U single point, 4 runs (20 atoms, spin-polarised): from 13 s (16 k-points, light settings) to 34 s (24 k-points) on 4 vCPUs (Intel Xeon), summing to 92 s.", "Our DFT code, PBEsol+U single point (20 atoms, 108 k-points, spin-polarised): 24 s on 16 vCPUs (Intel Xeon).", "Our DFT code, PBEsol+U search for the lowest filling of the orbitals, 2 runs (20 atoms, 9 k-points, spin-polarised, light settings): 9 to 16 s each on 4 vCPUs (Intel Xeon).", "Our DFT code, PBEsol+U relaxation (20 atoms, 24 k-points, spin-polarised, 6 steps): 13 s on 16 vCPUs (Intel Xeon).", "Our DFT code, PBEsol+U single point with band energies, 3 runs (20 atoms, 108 k-points, spin-polarised): from 39 s (bands at 30 k-points) to 63 s (bands at 58 k-points) on 16 vCPUs (Intel Xeon), summing to 2.6 min.", "Our DFT code, PBEsol+U DFPT permittivity and Born charges with their ground state (20 atoms, 72 k-points, further k-points of its own for the field's response, spin-polarised): 65 s on 16 vCPUs (Intel Xeon).", "phonopy, phonon spectrum and thermal properties from given force constants (10 atoms): 5 s on 4 vCPUs (AMD EPYC).", "phonopy, phonon density of states from given force constants (10 atoms): 3 s on 4 vCPUs (AMD EPYC).", "Together these used 46 vCPU-hours."]}}